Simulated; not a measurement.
{"formula": "Al2SiO5", "space_group": "Pnma", "property": "point defect", "of": {"defect": "P on Si's site"}, "method": {"name": "HSE06 supercell at one k-point, with the atoms held where r²SCAN left them after a search in PBEsol, and corrected for its size", "program": "VASP 6.6.1, with our DFT code for the band gap and the permittivities, and pydefect 0.10.1 for the correction"}, "notes": ["Charges from +1 to −1 were calculated, in a supercell of 64 atoms whose images lie 9.5 Å apart. There, at one mean-value k-point, away from Γ, VASP relaxed twelve defect structures with PBEsol, and then, with r²SCAN, the best at each charge that the defect held. A relaxation stops, often at its first step in the second functional, once it is predicted to gain under 4 meV more in the first or 8 meV in the second, and that gain is counted. One that runs out of steps may have up to 50 meV left. The size correction (after Kumagai and Oba) uses a static permittivity of 6.5 to 7.5 by axis.", "Only the nearest neighbours are listed, so longer bonds may be left out.", "The remaining notes are on the crystal's structure and ground state.", "The gap in r²SCAN is typically 20 to 30% too narrow, by our tests."], "caution": "Some of these results are doubtful; see the notes after them.", "values": {"host_band_gap_eV": 7.07, "stable_charges": null, "transition_levels": [{"charges": "+1/-1", "above_valence_band_eV": null, "below_conduction_band_eV": null}]}, "structure": {"cell": {"a": 7.68, "b": 5.767, "c": 7.499}, "sites": [["Al", "4a", 0, 0, 0], ["Al", "4c", 0.1549, 0.25, 0.3575], ["Si", "4c", 0.3403, 0.25, 0.8464], ["O", "4c", 0.0017, 0.25, 0.5231], ["O", "4c", 0.0665, 0.25, 0.1431], ["O", "4c", 0.4091, 0.25, 0.6399], ["O", "8d", 0.2227, 0.0143, 0.8742]], "relaxed_in": "r²SCAN", "starting_structure": "a measured one from the Crystallography Open Database"}, "ground_state": {"method": "r²SCAN", "program": "our DFT code", "energy_above_hull_meV_per_atom": 0, "magnetic_order": "none"}, "notes_on_the_results": {"notes": ["VASP then ran HSE06 on three of the defect's structures and on the perfect cell, with the atoms held. Those are the states that were stable in r²SCAN or might become so, and the hybrid hasn't tested any other charge. The valence-band top is the perfect cell's highest level, moved by r²SCAN's step from its k-point to the true top, and the gap of 7.1 eV is HSE06's by our DFT code.", "As the Fermi level rises through the gap, the defect's charge seems to go from +1 to −1. (+1/−1) isn't settled: at a charge of 0, the study in r²SCAN, with self-interaction taken out, traps its electron, and the hybrid binds it less than that study does, and by under 0.6 eV if at all, on a structure from that study. Whatever that state's energy, the charges +1 and −1 cross 5.57 eV above the valence-band top and 1.50 eV below the conduction-band bottom, so the donor level is at least that deep. The charge of −1 may not be stable at all, since the state at a charge of 0 may lie lower.", "Counting from the valence-band top, the study from r²SCAN's energies, in the same gap, has (+1/0) at 5.36 eV; (0/−1) unsettled at 5.73 eV. That study's energy at a charge of 0 isn't plain r²SCAN's, whose self-interaction tends to spread a carrier. The trapped electron's energy is taken from its orbital, as calculated in the same structure without that carrier.", "At a charge of +1, it has 4 O at 1.50 to 1.56 Å, where Si had 4 O at 1.58 to 1.65 Å. At a charge of −1, it has 3 O at 1.57 to 1.67 Å, where Si had 4 O at 1.58 to 1.65 Å (of which 1 O is now 3.19 Å away), and lies 1.2 Å off the site.", "With self-interaction taken out, the study in r²SCAN traps an electron 1.71 eV from the conduction-band bottom, at a charge of 0. Methods can differ by half an eV or more on such a carrier, even on one structure.", "These further numbers aren't settled. A state at a charge of 0 isn't counted, since a carrier is bound less than in r²SCAN with its self-interaction taken out. If it is counted, then by HSE06's own states, at +1, 0 and −1, the metastable (+1/0) lies 0.47 eV below the conduction-band bottom.", "HSE06 often makes so wide a gap too narrow, by a few tenths of an eV or, in the widest, by over 2 eV, so levels may lie further from one edge or both than is given, and one just inside the true gap may be missed.", "Another form of this crystal is 5 meV per atom lower, so this one may be unstable to a distortion that this supercell can't hold."], "on_the_method": {"known_error": "Twenty donors' levels were 0.13 eV from measured ones on average, but the eight deeper than 0.1 eV were 0.3 off and the worst 1.2."}}, "run_times": {"this_property": ["Our DFT code, r²SCAN single point (32 atoms, 36 k-points): 11 s on 4 vCPUs (AMD EPYC).", "Our DFT code, HSE06 single point with band energies (32 atoms, 16 k-points, bands at 2 k-points): 62 s on 16 vCPUs (AMD EPYC).", "Our DFT code, r²SCAN single point with band energies (32 atoms, 54 k-points, bands at 4 k-points): 15 s on 4 vCPUs (AMD EPYC).", "Our DFT code, r²SCAN DFPT Γ-point phonons, permittivity and Born charges with their ground state (32 atoms, 36 k-points, further k-points of its own for the field's response): 47 s on 16 vCPUs (AMD EPYC).", "pydefect, finite-size charge corrections, 16 runs: 2 to 3 s each on 4 vCPUs, summing to 34 s.", "Its runs, timed or not, include those on the perfect crystal, and the semilocal search for the defect's structures."]}}